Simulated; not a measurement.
{"formula": "CaSeO3", "space_group": "P2_1/c", "property": "phonon spectrum", "method": {"name": "harmonic phonons by finite displacements in r²SCAN", "program": "The DFT code for the forces and phonopy 4.13 for the interpolation, with our own scripts for the force constants and sums", "known_error": "In our tests of r²SCAN on insulators without moments, the highest optical frequency at Γ, without any longitudinal shift, was typically 1.3% from the measured one (91 crystals) and the entropy at 298 K 1.2% (62), with nine in ten within about 6 and 4%, but one soft polar mode was 30% too low."}, "notes": ["The force constants are from frozen waves at 8 distinct wavevectors, on a superlattice that is at least 12 Å across.", "The LO–TO splitting is from Born charges and ε∞ found by perturbation theory with r²SCAN.", "The optical frequencies at Γ are without the shift of the longitudinal modes.", "The sums over the modes are given whether or not the crystal survives to each temperature, and leave out anharmonicity and thermal expansion.", "An instability between the calculated wavevectors could be missed, as could a weak one to a uniform strain.", "The Debye temperature is that of a Debye spectrum with the same mean frequency, and can lie far from the usual one, which rests on the sound waves.", "The dispersion's lines are in the reciprocal axes of the conventional cell, and run from Γ up to the wave that doubles the primitive cell. A point with * is interpolated, which is least sure for the lowest branches, and can make a real mode imaginary. At ζ = 0 the longitudinal modes have their shift for that direction.", "Wavevectors q are in the reciprocal axes of the conventional cell.", "The remaining notes are on the crystal's structure and ground state.", "The gap in r²SCAN is typically 20 to 30% too narrow, by our tests."], "caution": "The crystal's structure or ground state is in some doubt; see the notes after the results.", "structure": {"cell": {"a": 6.4, "b": 6.795, "c": 8.184, "beta": 127.21}, "sites": [["Ca", "4e", 0.1502, 0.1282, 0.3757], ["Se", "4e", 0.3548, 0.6624, 0.5976], ["O", "4e", 0.0862, 0.6853, 0.9812], ["O", "4e", 0.2108, 0.028, 0.9307], ["O", "4e", 0.3972, 0.5837, 0.8129]], "relaxed_in": "r²SCAN", "starting_structure": "a calculated one from the Materials Project"}, "values": {"has_imaginary_modes": false, "highest_frequency_cm-1": 858, "optical_frequencies_at_gamma_cm-1": [90, 101, 113, 114, 119, 119, 124, 125, 135, 136, 145, 148, 165, 166, 172, 173, 183, 189, 204, 209, 213, 223, 226, 230, 241, 243, 245, 252, 253, 265, 269, 273, 274, 345, 351, 364, 366, 399, 418, 425, 430, 435, 447, 469, 476, 687, 696, 710, 732, 750, 752, 753, 770, 813, 825, 827, 831], "highest_longitudinal_frequency_at_gamma_cm-1": 858, "frequencies_at_zone_boundary_cm-1": {"q = (1/2, 0, 1/2)": [60, 60, 74, 74, 107, 107, 113, 113, 120, 120, 129, 129, 142, 142, 160, 160, 169, 169, 180, 180, 206, 206, 210, 210, 221, 221, 237, 237, 248, 248, 263, 263, 269, 269, 270, 270, 352, 352, 366, 366, 413, 413, 426, 426, 451, 451, 479, 479, 694, 694, 721, 721, 759, 759, 775, 775, 819, 819, 831, 831], "q = (0, 0, 1/2)": [63, 63, 68, 68, 99, 99, 124, 124, 131, 131, 134, 134, 144, 144, 153, 153, 173, 173, 196, 196, 205, 205, 214, 214, 219, 219, 234, 234, 245, 245, 256, 256, 270, 270, 284, 284, 355, 355, 365, 365, 405, 405, 429, 429, 444, 444, 479, 479, 695, 695, 720, 720, 745, 745, 802, 802, 825, 825, 837, 837], "q = (0, 1/2, 0)": [67, 67, 76, 76, 105, 105, 121, 121, 129, 129, 139, 139, 143, 143, 152, 152, 174, 174, 177, 177, 199, 199, 207, 207, 221, 221, 231, 231, 233, 233, 258, 258, 270, 270, 288, 288, 354, 354, 367, 367, 406, 406, 437, 437, 439, 439, 478, 478, 701, 701, 739, 739, 758, 758, 768, 768, 814, 814, 847, 847], "q = (1/2, 0, 0)": [68, 88, 99, 101, 102, 105, 114, 117, 126, 128, 129, 139, 141, 154, 157, 159, 163, 163, 184, 198, 198, 199, 203, 208, 218, 229, 232, 247, 248, 249, 250, 250, 263, 286, 287, 309, 351, 358, 362, 363, 401, 404, 418, 423, 443, 468, 473, 482, 695, 708, 729, 732, 738, 739, 760, 799, 814, 823, 837, 837], "q = (1/2, 1/2, 1/2)": [79, 79, 100, 100, 103, 103, 105, 105, 120, 120, 139, 139, 143, 143, 162, 162, 167, 167, 191, 191, 196, 196, 199, 199, 213, 213, 234, 234, 248, 248, 250, 250, 271, 271, 283, 283, 355, 355, 363, 363, 416, 416, 427, 427, 444, 444, 482, 482, 694, 694, 727, 727, 756, 756, 780, 780, 814, 814, 839, 839], "q = (1/2, 1/2, 0)": [82, 82, 101, 101, 114, 114, 124, 124, 130, 130, 136, 136, 154, 154, 159, 159, 166, 166, 181, 181, 199, 199, 204, 204, 219, 219, 220, 220, 243, 243, 255, 255, 281, 281, 303, 303, 357, 357, 364, 364, 403, 403, 423, 423, 447, 447, 483, 483, 688, 688, 725, 725, 749, 749, 784, 784, 816, 816, 842, 842], "q = (0, 1/2, 1/2)": [84, 84, 95, 95, 106, 106, 111, 111, 129, 129, 149, 149, 156, 156, 160, 160, 167, 167, 189, 189, 194, 194, 202, 202, 213, 213, 236, 236, 243, 243, 254, 254, 268, 268, 287, 287, 356, 356, 373, 373, 409, 409, 422, 422, 444, 444, 483, 483, 695, 695, 724, 724, 752, 752, 787, 787, 811, 811, 851, 851]}, "dispersion_cm-1": {"(ζ, 0, 0)": {"ζ = 0": [0, 0, 0, 90, 101, 114, 114, 119, 119, 124, 125, 135, 136, 145, 159, 165, 166, 172, 173, 183, 189, 204, 210, 213, 223, 226, 230, 241, 243, 252, 252, 265, 268, 269, 273, 309, 345, 351, 364, 368, 399, 418, 426, 430, 447, 469, 474, 476, 687, 710, 730, 747, 750, 752, 753, 770, 813, 827, 831, 837], "ζ = 1/4*": [46, 52, 66, 92, 109, 113, 116, 121, 123, 129, 133, 133, 139, 149, 153, 156, 161, 174, 183, 187, 195, 205, 207, 210, 215, 224, 232, 242, 246, 249, 254, 264, 265, 277, 277, 311, 347, 355, 362, 366, 400, 414, 416, 427, 446, 468, 474, 479, 690, 710, 728, 739, 743, 745, 757, 786, 812, 825, 835, 839], "ζ = 1/2": [68, 88, 99, 101, 102, 105, 114, 117, 126, 128, 129, 139, 141, 154, 157, 159, 163, 163, 184, 198, 198, 199, 203, 208, 218, 229, 232, 247, 248, 249, 250, 250, 263, 286, 287, 309, 351, 358, 362, 363, 401, 404, 418, 423, 443, 468, 473, 482, 695, 708, 729, 732, 738, 739, 760, 799, 814, 823, 837, 837]}, "(0, ζ, 0)": {"ζ = 0": [0, 0, 0, 90, 101, 113, 114, 119, 119, 124, 128, 135, 136, 145, 148, 165, 166, 172, 173, 183, 189, 209, 213, 219, 226, 226, 230, 243, 245, 246, 252, 253, 269, 273, 274, 303, 345, 364, 364, 366, 399, 418, 425, 430, 435, 461, 469, 476, 696, 710, 732, 750, 750, 753, 760, 770, 813, 825, 831, 858], "ζ = 1/4*": [34, 40, 74, 97, 100, 104, 110, 112, 122, 129, 132, 137, 139, 148, 153, 157, 169, 170, 179, 180, 194, 206, 208, 219, 222, 225, 226, 235, 237, 245, 253, 256, 270, 272, 279, 298, 347, 360, 365, 368, 402, 412, 430, 433, 438, 451, 475, 477, 697, 707, 734, 746, 752, 758, 766, 767, 813, 820, 837, 855], "ζ = 1/2": [67, 67, 76, 76, 105, 105, 121, 121, 129, 129, 139, 139, 143, 143, 152, 152, 174, 174, 177, 177, 199, 199, 207, 207, 221, 221, 231, 231, 233, 233, 258, 258, 270, 270, 288, 288, 354, 354, 367, 367, 406, 406, 437, 437, 439, 439, 478, 478, 701, 701, 739, 739, 758, 758, 768, 768, 814, 814, 847, 847]}, "(0, 0, ζ)": {"ζ = 0": [0, 0, 0, 90, 101, 114, 115, 119, 119, 124, 125, 135, 136, 145, 148, 165, 166, 172, 173, 189, 194, 204, 210, 213, 223, 226, 230, 241, 243, 252, 253, 262, 265, 269, 273, 317, 345, 351, 364, 380, 399, 418, 426, 430, 445, 447, 469, 476, 687, 707, 710, 750, 752, 753, 770, 813, 813, 827, 831, 845], "ζ = 1/4*": [31, 37, 73, 90, 95, 97, 112, 120, 124, 131, 135, 137, 140, 141, 150, 164, 167, 174, 177, 195, 200, 206, 210, 215, 220, 223, 231, 239, 241, 252, 256, 257, 262, 275, 277, 302, 349, 354, 362, 376, 401, 411, 427, 430, 443, 446, 473, 478, 689, 702, 716, 732, 745, 753, 786, 810, 819, 828, 831, 843], "ζ = 1/2": [63, 63, 68, 68, 99, 99, 124, 124, 131, 131, 134, 134, 144, 144, 153, 153, 173, 173, 196, 196, 205, 205, 214, 214, 219, 219, 234, 234, 245, 245, 256, 256, 270, 270, 284, 284, 355, 355, 365, 365, 405, 405, 429, 429, 444, 444, 479, 479, 695, 695, 720, 720, 745, 745, 802, 802, 825, 825, 837, 837]}}, "density_of_states": {"bin_width_cm-1": 50, "percent_of_modes": [1, 6, 16, 12, 15, 10, 1, 6, 9, 4, 0, 0, 0, 3, 5, 5, 7, 0]}, "mean_frequency_cm-1": 344, "mean_frequency_by_element_cm-1": {"Ca": 205, "Se": 266, "O": 416}, "debye_temperature_of_the_mean_frequency_K": 659, "widest_gap_cm-1": 200, "branch_groups": [{"branches": 36, "range_cm-1": [0, 319], "kinetic_energy_percent": {"O": 43, "Ca": 32, "Se": 25}}, {"branches": 4, "range_cm-1": [345, 380], "kinetic_energy_percent": {"O": 88}}, {"branches": 8, "range_cm-1": [399, 487], "kinetic_energy_percent": {"O": 86, "Se": 12}}, {"branches": 12, "range_cm-1": [687, 858], "kinetic_energy_percent": {"O": 84, "Se": 16}}], "zero_point_energy_meV_per_atom": 63.9, "vibrational_free_energy_meV_per_atom": {"50 K": 64, "100 K": 62, "200 K": 51, "298 K": 32, "600 K": -61, "1000 K": -241}, "vibrational_entropy_J_per_K_mol_atoms": {"50 K": 1.5, "100 K": 5.8, "200 K": 14.7, "298 K": 21.8, "600 K": 36.8, "1000 K": 48.9}, "isochoric_heat_capacity_J_per_K_mol_atoms": {"50 K": 3.5, "100 K": 9.4, "200 K": 16.1, "298 K": 19.4, "600 K": 23.1, "1000 K": 24.2}, "isochoric_specific_heat_at_298_K_J_per_g_K": 0.58, "mean_on_site_force_constant_N_per_m": {"Ca": 112, "Se": 587, "O": 220}, "rms_displacement_along_one_axis_at_298_K_Å": {"Ca": 0.09, "Se": 0.079, "O": 0.107}, "rms_displacement_along_one_axis_at_0_K_Å": {"Ca": 0.049, "Se": 0.038, "O": 0.063}, "rms_displacement_by_axis_at_298_K_Å": {"Ca": {"a": 0.098, "b": 0.083, "c": 0.094}, "Se": {"a": 0.083, "b": 0.075, "c": 0.08}, "O": {"a": 0.114, "b": 0.102, "c": 0.108}}}, "ground_state": {"method": "r²SCAN", "program": "dft", "energy_above_hull_meV_per_atom": 0, "magnetic_order": "none"}, "notes_on_the_results": {"notes": ["The zone's boundary is listed only where a wave doubles the cell. The softest mode there has 46% of its kinetic energy on Se, 30% on O and 24% on Ca. O moves furthest.", "The remaining notes are on the crystal's structure and ground state.", "Learned potentials relaxed some other structures of this formula and put them higher, and DFT didn't calculate them, so one may still be lower."]}, "run_times": {"this_property": ["r²SCAN single point, 33 runs (20 atoms, 48 k-points): 25 to 41 s each on 4 vCPUs (AMD EPYC), summing to 18 min.", "r²SCAN single point, 105 runs (40 atoms, 24 k-points): 16 to 29 s each on 16 vCPUs (AMD EPYC), summing to 35 min.", "r²SCAN DFPT permittivity and Born charges with their ground state (20 atoms, 36 k-points, further k-points of its own for the field's response): 12 s on 16 vCPUs (AMD EPYC).", "phonopy, phonon spectrum and thermal properties from given force constants (20 atoms): 7 s on 4 vCPUs (AMD EPYC).", "phonopy, phonon density of states from given force constants (20 atoms): 4 s on 4 vCPUs (AMD EPYC).", "phonopy, phonon dispersion from given force constants (20 atoms): 2 s on 4 vCPUs (AMD EPYC).", "Together these used 11 vCPU-hours."]}}